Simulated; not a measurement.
{"formula": "CuSi2P3", "space_group": "Cc", "property": "infrared spectrum", "method": {"name": "r²SCAN, from the harmonic vibrations at Γ and the Born charges", "program": "dft", "known_error": "In our tests of r²SCAN on 200 measured infrared and Raman lines of 41 crystals, half of the frequencies were within 1.6% and nine in ten within 7%, soft ones worst, but no intensity was compared with a measurement."}, "notes": ["By symmetry, the optical modes are 16A′ + 17A″, seen in both Raman and infrared spectra.", "The lines are at their harmonic, transverse frequencies. Stability away from Γ wasn't calculated. Only some are described one by one, mostly the strongest. Intensities are areas, averaged over directions and for a mole of the formula as it's written. A relative one has the largest as 100. Brackets give the direction of the field that is absorbed. Only the main shares of the kinetic energy are given. A line with no motion named may still stretch bonds."], "caution": "Some of these results are doubtful; see the notes after them.", "structure": {"cell": {"a": 6.383, "b": 11.104, "c": 6.389, "beta": 109.06}, "sites": [["Cu", "4a", 0, 0.0859, 0], ["Si", "4a", 0.0054, 0.249, 0.4969], ["Si", "4a", 0.4834, 0.0824, 0.4958], ["P", "4a", 0.1176, 0.0832, 0.3728], ["P", "4a", 0.1245, 0.2527, 0.8769], ["P", "4a", 0.1267, 0.4183, 0.3739]], "relaxed_in": "r²SCAN", "starting_structure": "a calculated one from the Alexandria database"}, "values": {"infrared_active_lines": 33, "strongest_line_cm-1": 519, "its_intensity_km_per_mol": 406, "total_intensity_km_per_mol": 1708, "highest_polar_longitudinal_frequency_cm-1": 535, "lines": [{"frequency_cm-1": 95, "symmetry": "A′ (⊥ b)", "relative_intensity": 0, "raman_active": true, "kinetic_energy": "Cu 55%, P 32%"}, {"frequency_cm-1": 344, "symmetry": "A′ (⊥ b)", "relative_intensity": 6, "raman_active": true, "kinetic_energy": "P 87%", "motion": "stretches Cu–P"}, {"frequency_cm-1": 436, "symmetry": "A′ (⊥ b)", "relative_intensity": 8, "raman_active": true, "kinetic_energy": "Si 54%, P 46%", "motion": "stretches Si–P"}, {"frequency_cm-1": 443, "symmetry": "A′ (⊥ b)", "relative_intensity": 21, "raman_active": true, "kinetic_energy": "Si 51%, P 49%", "motion": "stretches Si–P"}, {"frequency_cm-1": 461, "symmetry": "A′ (⊥ b)", "relative_intensity": 60, "raman_active": true, "kinetic_energy": "P 50%, Si 50%", "motion": "stretches Si–P"}, {"frequency_cm-1": 478, "symmetry": "A′ (⊥ b)", "relative_intensity": 23, "raman_active": true, "kinetic_energy": "Si 55%, P 45%", "motion": "stretches Si–P"}, {"frequency_cm-1": 491, "symmetry": "A″ (∥ b)", "relative_intensity": 94, "raman_active": true, "kinetic_energy": "Si 58%, P 42%", "motion": "stretches Si–P"}, {"frequency_cm-1": 499, "symmetry": "A′ (⊥ b)", "relative_intensity": 56, "raman_active": true, "kinetic_energy": "Si 60%, P 40%", "motion": "stretches Si–P"}, {"frequency_cm-1": 514, "symmetry": "A″ (∥ b)", "relative_intensity": 29, "raman_active": true, "kinetic_energy": "Si 53%, P 47%", "motion": "stretches Si–P"}, {"frequency_cm-1": 519, "symmetry": "A′ (⊥ b)", "relative_intensity": 100, "raman_active": true, "kinetic_energy": "Si 53%, P 47%", "motion": "stretches Si–P"}], "all_absorbing_lines_cm-1": [95, 100, 118, 133, 155, 158, 174, 185, 205, 219, 262, 262, 283, 284, 307, 332, 333, 344, 361, 369, 383, 417, 431, 436, 443, 449, 461, 471, 478, 491, 499, 514, 519], "their_relative_intensities": [1, 0, 0, 2, 2, 0, 1, 1, 0, 0, 0, 1, 0, 0, 1, 1, 0, 6, 0, 0, 0, 1, 0, 8, 21, 4, 60, 4, 23, 94, 56, 29, 100]}, "ground_state": {"method": "r²SCAN", "program": "dft", "energy_above_hull_meV_per_atom": 0, "magnetic_order": "none"}, "notes_on_the_results": {"notes": ["The second strongest line, at 491 cm⁻¹, is 94% as strong as the strongest, so a small error could make them change places.", "The Born charges, as means over directions and each element's atoms, are −0.21 for Cu, 2.22 for Si and −1.41 for P.", "The remaining notes are on the crystal's structure and ground state.", "At its size, the gap in r²SCAN is typically 20 to 40% too narrow, by our tests, and can be under half the real one."]}, "run_times": {"this_property": ["r²SCAN DFPT Γ-point phonons, permittivity and Born charges with their ground state (12 atoms, 192 k-points, 192-point k-mesh for the field's response in a reduced basis): 21 min on 16 vCPUs (AMD EPYC)."]}}